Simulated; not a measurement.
{"formula": "Bi6GeSe10", "space_group": "R-3m", "property": "spin–orbit splittings at the band edges", "method": {"name": "r²SCAN with spin–orbit coupling", "program": "dft", "known_error": "In our tests on 11 semiconductors with no atom heavier than tellurium, r²SCAN's split-off energies were typically 5% under the measured ones (in Carrier and Wei, arXiv:cond-mat/0403409), while its gaps are usually too narrow, and its spin splittings have had only one test against measurement (Sakano et al., arXiv:1205.3005)."}, "notes": ["The bands, and so the gap, were made self-consistent with spin–orbit coupling, with no atom moved.", "The crystal has an inversion, which with time reversal keeps every level twofold, so no band's spins are split.", "Coordinates of k are in the reciprocal axes of the conventional cell.", "The remaining notes are on the crystal's structure and ground state.", "The ground state's band edges weren't searched for again with spin–orbit coupling, so its gap with that may be too wide. The ground state's two gaps alone don't show whether spin–orbit coupling has inverted the bands.", "Without spin–orbit coupling, the gap in r²SCAN+rVV10 of a compound of Pb, Bi or Po can be far wider than the real one, as it is in PbTe and Bi₂Te₃.", "With spin–orbit coupling a gap in r²SCAN+rVV10 is usually too narrow, unless the bands are inverted, so it needn't be nearer the real one than the gap without."], "caution": "Some of these results are doubtful; see the notes after them.", "values": {"r²SCAN_gap_without_the_coupling_eV": 0.67, "r²SCAN_gap_with_the_coupling_eV": 0.08, "valence_top_at": "zone-boundary point k = (0, 0, 1.5)", "conduction_bottom_at": "zone-boundary point k = (0, 0, 1.5)", "valence_spin_splitting_meV": 0, "valence_spin_splitting_coefficient_α_eV_Å": 0, "conduction_spin_splitting_meV": 0, "conduction_spin_splitting_coefficient_α_eV_Å": 0}, "structure": {"cell": {"a": 4.123, "c": 97.744}, "sites": [["Ge", "3a", 0, 0, 0], ["Bi", "6c", 0, 0, 0.2367], ["Bi", "6c", 0, 0, 0.2974], ["Bi", "6c", 0, 0, 0.4697], ["Se", "6c", 0, 0, 0.0519], ["Se", "6c", 0, 0, 0.1165], ["Se", "6c", 0, 0, 0.181], ["Se", "6c", 0, 0, 0.3492], ["Se", "6c", 0, 0, 0.4139]], "relaxed_in": "r²SCAN+rVV10", "starting_structure": "a guess, made by putting other elements into a known structure and scaling its cell"}, "ground_state": {"method": "r²SCAN+rVV10", "program": "dft", "energy_above_hull_meV_per_atom": 12, "magnetic_order": "none"}, "notes_on_the_results": {"notes": ["In so narrow a gap the coupling may have inverted the bands, which this calculation doesn't check.", "Without the coupling, the valence edge at the zone-boundary point k = (0, 0, 1.5) has three levels within 285 meV. With it, the second pair of levels there lies 217 meV lower than the first, and the third 321 meV lower. The closest fit to one threefold level has a split-off energy of 88 meV. That doesn't count as a value, since the fit misses one of the levels by 19 meV.", "Without the coupling, the conduction edge at the zone-boundary point k = (0, 0, 1.5) has three levels within 187 meV. With it, the second pair of levels there lies 216 meV higher than the first, and the third 256 meV higher. The closest fit to one threefold level has a split-off energy of 173 meV. That doesn't count as a value, since the fit misses one of the levels by 24 meV."]}, "run_times": {"this_property": ["r²SCAN single point, 2 runs (17 atoms): 14 s (49 k-points) and 22 s (100 k-points) on 4 vCPUs (AMD EPYC).", "r²SCAN single point with band energies (17 atoms, 64 k-points, bands at 48 k-points): 14 s on 16 vCPUs (AMD EPYC).", "r²SCAN single point with band energies (17 atoms, 64 k-points, bands at 3 k-points): 16 s on 4 vCPUs (AMD EPYC).", "r²SCAN+SOC single point with band energies (17 atoms, 49 k-points, with a search for the band edges over many further k-points): 51 s on 16 vCPUs (AMD EPYC).", "Together these used 21 vCPU-minutes."]}}